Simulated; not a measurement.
{"formula": "Ac2NpPuN6", "space_group": "P2_1/c", "property": "orbital make-up of the electronic states", "method": {"name": "r²SCAN, with Löwdin's projections of the states", "program": "our DFT code", "known_error": "In our tests on 61 crystals, our DFT code and VASP agreed within 0.05 eV on a centre and 1 point on a share nine times in ten, but another choice of orbitals often changes a share by 10 to 60% of itself, and typically moves a centre by 0.1 eV, or by 0.3 for an early metal's d and 0.7 for a metal's p."}, "notes": ["Our DFT code projects the states on free atoms' orbitals, made orthogonal by Löwdin's method, and our own script averages over energy, so counts and shares are approximate.", "A shell's centre is the mean energy of the middle 80% of its filled states, over all its element's atoms, and its marks are the means around their 10% and 90% points. Its count includes its share of the bonds, so a formally empty shell has one too.", "What a shell has below the lowest energy that is counted, as in the 2s bands of N, O and F, is left out, so its count can be short.", "Energies are from the valence-band top, and states are counted down to −12 eV. A shell may have gaps between its marks, so its centre is a mean and needn't be a level. Weight in a distant band can pull a mark far out, and the centre too.", "In reality the 5f states of Np and Pu are much changed by spin–orbit coupling and by correlation, which are left out, so their figures are only a rough guide.", "The shares of the highest filled and the lowest empty state are means over any states that are degenerate with them. Those within 0.3 eV can differ, since a flatter band nearby can outweigh that state.", "The rest of the states lies in shells that aren't named, such as most elements' outer s, or in no orbital, as between the atoms. Most metals' empty p shells aren't projected on, so their neighbours' counts and shares take in part of that weight.", "The d shells of Ac, Np and Pu are wide enough to take in part of the neighbours' states, so their weight in the filled states can be too high.", "The f shell of Ac is empty in the free atom, so its count is mixed in from other states, and its weight in the filled states depends much on the projection.", "The remaining notes are on the crystal's structure and ground state.", "A partly filled 5f shell has several states in r²SCAN, and a calculation can end in one that is up to 0.1 eV per atom above the lowest, with another gap and another ranking of the magnetic orders.", "The ground state's moments on neptunium and plutonium are the spins alone, without the orbital moments that spin–orbit coupling brings. The real moments on neptunium and plutonium, and their order, may be quite different, or they may vanish.", "r²SCAN puts the filled 5f levels of neptunium and plutonium too high and the empty ones too low, so the real gap may be much wider than r²SCAN's.", "The ground state's two gaps alone don't show whether spin–orbit coupling has inverted the bands.", "With spin–orbit coupling a gap in r²SCAN is usually too narrow, unless the bands are inverted, so it needn't be nearer the real one than the gap without.", "r²SCAN can choose the wrong magnetic order, or give one to a crystal that really has none."], "values": {"filled_shells": {"Ac 6d": {"electrons_per_atom": 1.2, "centre_eV": -2.83, "lower_mark_eV": -7.5, "upper_mark_eV": -1.1}, "Ac 5f": {"electrons_per_atom": 0.4, "centre_eV": -2.54, "lower_mark_eV": -8.2, "upper_mark_eV": -0.8}, "Np 6d": {"electrons_per_atom": 1.9, "centre_eV": -3.35, "lower_mark_eV": -5.5, "upper_mark_eV": -1.7}, "Np 5f": {"electrons_per_atom": 3.9, "centre_eV": -1.4, "lower_mark_eV": -3.1, "upper_mark_eV": -0.3}, "Pu 6d": {"electrons_per_atom": 1.8, "centre_eV": -3.46, "lower_mark_eV": -6.7, "upper_mark_eV": -1.9}, "Pu 5f": {"electrons_per_atom": 5.0, "centre_eV": -1.64, "lower_mark_eV": -3.2, "upper_mark_eV": -0.3}, "N 2p": {"electrons_per_atom": 3.7, "centre_eV": -2.47, "lower_mark_eV": -3.9, "upper_mark_eV": -0.9}}, "shares_within_0.3_eV_of_the_valence_band_top_percent": {"Np 5f": 53, "Pu 5f": 30, "N 2p": 11, "Ac 6d": 2, "Np 6d": 1, "Ac 5f": 1, "the rest": 2}, "shares_within_0.3_eV_of_the_conduction_band_bottom_percent": {"Pu 5f": 74, "Np 5f": 11, "N 2p": 8, "Ac 6d": 3, "Np 6d": 1, "Ac 5f": 1, "the rest": 2}, "shares_of_the_highest_filled_state_percent": {"Pu 5f": 55, "N 2p": 26, "Np 5f": 8, "Ac 6d": 5, "Np 6d": 1, "Ac 5f": 1, "the rest": 3}, "shares_of_the_lowest_empty_state_percent": {"Pu 5f": 85, "Ac 6d": 5, "Np 6d": 4, "N 2p": 4, "the rest": 1}, "other_spins_edge_below_the_valence_band_top_eV": 0.25, "other_spins_edge_above_the_conduction_band_bottom_eV": 0.42, "top_and_bottom_have_opposite_spins": false}, "structure": {"cell": {"a": 6.015, "b": 6.069, "c": 10.376, "beta": 124.33}, "sites": [["Ac", "4e", 0.2584, 0.0275, 0.7539], ["Np", "2a", 0, 0, 0], ["Pu", "2d", 0.5, 0, 0.5], ["N", "4e", 0.1615, 0.0125, 0.2304], ["N", "4e", 0.2873, 0.7002, 0.0369], ["N", "4e", 0.3082, 0.2141, 0.0342]], "relaxed_in": "r²SCAN", "starting_structure": "a calculated one from the Alexandria database"}, "ground_state": {"method": "r²SCAN", "program": "our DFT code", "energy_above_hull_meV_per_atom": 2, "magnetic_order": "ferrimagnetic"}, "run_times": {"this_property": ["Our DFT code, r²SCAN single point with density of states (20 atoms, 100 k-points, 567-point k-mesh for the density of states, spin-polarised): 1.9 min on 16 vCPUs (AMD EPYC)."]}}